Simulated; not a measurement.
{"series": "Ions by the loss of hmds from MCl2(hmds), in the gas", "what_changes": "the central atom, M", "about": "These values are gathered from the members' own records, and the series may have further members that aren't given here. A pair of members is compared in the methods that have both. The methods disagree on it if two put it in opposite orders, each by more than any stated margin, and it's otherwise too close to tell if one is within that margin. Signs are counted likewise. A percentage is null where the mean size is within the margin. Agreement between methods doesn't show that they're right.", "quantities": [{"quantity": "the threshold at 0 K of dissociative attachment, with the electron on what is lost, in eV", "methods_and_checks": ["A threshold is the least energy that an electron has to bring for the parts at rest, with no barrier or resonance calculated, and a negative one means that the step gives out energy. Single points in PySCF, in a triple-zeta basis with diffuse functions (quadruple zeta for CCSD(T)), on ωB97X-D3(BJ) structures, with a shared spin–orbit shift and, unless the value is vertical, zero-point energy. A member may never have been made. Each ion has the lowest form that any start reached. Other isomers weren't searched for, and may lie lower. Thresholds of attachment aren't checked against measurements."], "members": [{"member": "e⁻ + BCl2(hmds) → BCl2 + hmds⁻", "ωB97M-V": 3.12, "PBE0-D3(BJ)": 3.02, "r²SCAN-D4": 2.77, "B2GP-PLYP-D3(BJ)": 3.04}, {"member": "e⁻ + AlCl2(hmds) → AlCl2 + hmds⁻", "ωB97M-V": 2.34, "PBE0-D3(BJ)": 2.26, "r²SCAN-D4": 2.12, "B2GP-PLYP-D3(BJ)": 2.32}, {"member": "e⁻ + GaCl2(hmds) → GaCl2 + hmds⁻", "ωB97M-V": 1.34, "PBE0-D3(BJ)": 1.38, "r²SCAN-D4": 1.25, "B2GP-PLYP-D3(BJ)": 1.5}, {"member": "e⁻ + InCl2(hmds) → InCl2 + hmds⁻", "ωB97M-V": 0.75, "PBE0-D3(BJ)": 0.75, "r²SCAN-D4": 0.62, "B2GP-PLYP-D3(BJ)": 0.86}, {"member": "e⁻ + PCl2(hmds) → PCl2 + hmds⁻", "ωB97M-V": 1.11, "PBE0-D3(BJ)": 1.11, "r²SCAN-D4": 0.89, "B2GP-PLYP-D3(BJ)": 1.11}, {"member": "e⁻ + AsCl2(hmds) → AsCl2 + hmds⁻", "ωB97M-V": 0.6, "PBE0-D3(BJ)": 0.69, "r²SCAN-D4": 0.49, "B2GP-PLYP-D3(BJ)": 0.71}], "agreement": {"margin": 0.05, "all methods": {"on_each_member's_sign": {"agree": 6, "disagree": 0}, "on_each_pair's_order": {"agree": 15, "disagree": 0}}, "PBE0-D3(BJ) against ωB97M-V": {"on_each_member's_sign": {"agree": 6, "disagree": 0}, "on_each_pair's_order": {"agree": 15, "disagree": 0}, "mean_difference": -0.00833, "mean_absolute_difference_as_percent_of_the_mean_size": 3.3, "mean_absolute_difference_in_changes_between_members_as_percent_of_their_mean_size": 7.4}, "r²SCAN-D4 against ωB97M-V": {"on_each_member's_sign": {"agree": 6, "disagree": 0}, "on_each_pair's_order": {"agree": 15, "disagree": 0}, "mean_difference": -0.187, "mean_absolute_difference_as_percent_of_the_mean_size": 12.1, "mean_absolute_difference_in_changes_between_members_as_percent_of_their_mean_size": 9.8}, "B2GP-PLYP-D3(BJ) against ωB97M-V": {"on_each_member's_sign": {"agree": 6, "disagree": 0}, "on_each_pair's_order": {"agree": 15, "disagree": 0}, "mean_difference": 0.0467, "mean_absolute_difference_as_percent_of_the_mean_size": 5.2, "mean_absolute_difference_in_changes_between_members_as_percent_of_their_mean_size": 9.7}}}, {"quantity": "the threshold at 0 K of dissociative ionisation, in eV", "methods_and_checks": ["A threshold is the least energy that an electron has to bring for the parts at rest, with no barrier or resonance calculated, and a negative one means that the step gives out energy. Single points in PySCF, in a triple-zeta basis with diffuse functions (quadruple zeta for CCSD(T)), on ωB97X-D3(BJ) structures, with a shared spin–orbit shift and, unless the value is vertical, zero-point energy. A member may never have been made. Each ion has the lowest form that any start reached. Other isomers weren't searched for, and may lie lower. The check that follows covers only the members that are marked as within it. On 16 measured thresholds of dissociative ionisation (of halomethanes, three hydrides and three carbonyls), ωB97M-V is off by a mean of 0.25 eV (2.1%), which passes the limit of 3% that was set beforehand, as do its trends."], "members": [{"member": "e⁻ + BCl2(hmds) → BCl2⁺ + hmds + 2 e⁻", "ωB97M-V": 12.93, "PBE0-D3(BJ)": 12.91, "r²SCAN-D4": 12.69, "B2GP-PLYP-D3(BJ)": 12.96}, {"member": "e⁻ + AlCl2(hmds) → AlCl2⁺ + hmds + 2 e⁻", "ωB97M-V": 12.68, "PBE0-D3(BJ)": 12.64, "r²SCAN-D4": 12.52, "B2GP-PLYP-D3(BJ)": 12.75}, {"member": "e⁻ + GaCl2(hmds) → GaCl2⁺ + hmds + 2 e⁻", "ωB97M-V": 12.07, "PBE0-D3(BJ)": 12.0, "r²SCAN-D4": 11.97, "B2GP-PLYP-D3(BJ)": 12.24}, {"member": "e⁻ + InCl2(hmds) → InCl2⁺ + hmds + 2 e⁻", "ωB97M-V": 11.45, "PBE0-D3(BJ)": 11.33, "r²SCAN-D4": 11.3, "B2GP-PLYP-D3(BJ)": 11.62}, {"member": "e⁻ + PCl2(hmds) → PCl2⁺ + hmds + 2 e⁻", "ωB97M-V": 12.21, "PBE0-D3(BJ)": 12.25, "r²SCAN-D4": 12.02, "B2GP-PLYP-D3(BJ)": 12.34}, {"member": "e⁻ + AsCl2(hmds) → AsCl2⁺ + hmds + 2 e⁻", "ωB97M-V": 11.81, "PBE0-D3(BJ)": 11.79, "r²SCAN-D4": 11.6, "B2GP-PLYP-D3(BJ)": 11.94}], "agreement": {"margin": 0.05, "all methods": {"on_each_member's_sign": {"agree": 6, "disagree": 0}, "on_each_pair's_order": {"agree": 14, "disagree": 0, "too_close_to_tell": 1}}, "PBE0-D3(BJ) against ωB97M-V": {"on_each_member's_sign": {"agree": 6, "disagree": 0}, "on_each_pair's_order": {"agree": 15, "disagree": 0}, "mean_difference": -0.0383, "mean_absolute_difference_as_percent_of_the_mean_size": 0.4, "mean_absolute_difference_in_changes_between_members_as_percent_of_their_mean_size": 9.6}, "r²SCAN-D4 against ωB97M-V": {"on_each_member's_sign": {"agree": 6, "disagree": 0}, "on_each_pair's_order": {"agree": 14, "disagree": 0, "too_close_to_tell": 1}, "mean_difference": -0.175, "mean_absolute_difference_as_percent_of_the_mean_size": 1.4, "mean_absolute_difference_in_changes_between_members_as_percent_of_their_mean_size": 9.0}, "B2GP-PLYP-D3(BJ) against ωB97M-V": {"on_each_member's_sign": {"agree": 6, "disagree": 0}, "on_each_pair's_order": {"agree": 15, "disagree": 0}, "mean_difference": 0.117, "mean_absolute_difference_as_percent_of_the_mean_size": 1.0, "mean_absolute_difference_in_changes_between_members_as_percent_of_their_mean_size": 9.9}}}, {"quantity": "the threshold at 0 K of dissociative attachment, with the electron on what remains, in eV", "methods_and_checks": ["A threshold is the least energy that an electron has to bring for the parts at rest, with no barrier or resonance calculated, and a negative one means that the step gives out energy. Single points in PySCF, in a triple-zeta basis with diffuse functions (quadruple zeta for CCSD(T)), on ωB97X-D3(BJ) structures, with a shared spin–orbit shift and, unless the value is vertical, zero-point energy. A member may never have been made. Each ion has the lowest form that any start reached. Other isomers weren't searched for, and may lie lower. Thresholds of attachment aren't checked against measurements."], "members": [{"member": "e⁻ + BCl2(hmds) → BCl2⁻ + hmds", "ωB97M-V": 4.3, "PBE0-D3(BJ)": 4.3, "r²SCAN-D4": 4.12, "B2GP-PLYP-D3(BJ)": 4.44}, {"member": "e⁻ + AlCl2(hmds) → AlCl2⁻ + hmds", "ωB97M-V": 2.52, "PBE0-D3(BJ)": 2.47, "r²SCAN-D4": 2.48, "B2GP-PLYP-D3(BJ)": 2.69}, {"member": "e⁻ + GaCl2(hmds) → GaCl2⁻ + hmds", "ωB97M-V": 0.83, "PBE0-D3(BJ)": 0.84, "r²SCAN-D4": 0.75, "B2GP-PLYP-D3(BJ)": 1.1}, {"member": "e⁻ + InCl2(hmds) → InCl2⁻ + hmds", "ωB97M-V": 0.05, "PBE0-D3(BJ)": -0.03, "r²SCAN-D4": -0.14, "B2GP-PLYP-D3(BJ)": 0.15}, {"member": "e⁻ + PCl2(hmds) → PCl2⁻ + hmds", "ωB97M-V": 2.09, "PBE0-D3(BJ)": 2.07, "r²SCAN-D4": 1.92, "B2GP-PLYP-D3(BJ)": 2.21}, {"member": "e⁻ + AsCl2(hmds) → AsCl2⁻ + hmds", "note": "The methods disagree on the spin of AsCl2⁻: the triplet is lower in r²SCAN-D4, by up to 0.04 eV. The relaxed AsCl2⁻ is taken as the singlet in every method.", "ωB97M-V": 1.44, "PBE0-D3(BJ)": 1.47, "r²SCAN-D4": 1.33, "B2GP-PLYP-D3(BJ)": 1.63}], "agreement": {"margin": 0.05, "all methods": {"on_each_member's_sign": {"agree": 5, "disagree": 1}, "on_each_pair's_order": {"agree": 15, "disagree": 0}}, "PBE0-D3(BJ) against ωB97M-V": {"on_each_member's_sign": {"agree": 5, "disagree": 0, "too_close_to_tell": 1}, "on_each_pair's_order": {"agree": 15, "disagree": 0}, "mean_difference": -0.0183, "mean_absolute_difference_as_percent_of_the_mean_size": 1.7, "mean_absolute_difference_in_changes_between_members_as_percent_of_their_mean_size": 2.8}, "r²SCAN-D4 against ωB97M-V": {"on_each_member's_sign": {"agree": 5, "disagree": 0, "too_close_to_tell": 1}, "on_each_pair's_order": {"agree": 15, "disagree": 0}, "mean_difference": -0.128, "mean_absolute_difference_as_percent_of_the_mean_size": 6.9, "mean_absolute_difference_in_changes_between_members_as_percent_of_their_mean_size": 4.1}, "B2GP-PLYP-D3(BJ) against ωB97M-V": {"on_each_member's_sign": {"agree": 5, "disagree": 0, "too_close_to_tell": 1}, "on_each_pair's_order": {"agree": 15, "disagree": 0}, "mean_difference": 0.165, "mean_absolute_difference_as_percent_of_the_mean_size": 8.8, "mean_absolute_difference_in_changes_between_members_as_percent_of_their_mean_size": 4.0}}}]}